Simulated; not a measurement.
{"series": "Capture at the (+1/0) level of Cl_C in 4H-SiC, alone and with a neighbouring defect", "what_changes": "the neighbour", "about": "These values are gathered from the members' own records, and the series may have further members that aren't given here. A pair of members is compared in the methods that have both. The methods disagree on it if two put it in opposite orders, each by more than any stated margin, and it's otherwise too close to tell if one is within that margin. Signs are counted likewise. A percentage is null where the mean size is within the margin. Agreement between methods doesn't show that they're right.", "quantities": [{"quantity": "the level above the valence band, in eV", "methods_and_checks": ["DFT, in supercells of 120 to 224 sites, with the screened hybrid HSE06, r²SCAN with 1/ε∞ of exact exchange (DD-r²SCAN), the middle-range hybrid HISS and plain r²SCAN. Each has its own band edges and its own curves, along the line between the two charges' minima. A small v is a vacancy. HSE06's levels passed their lab check, missing 55 measured ones, mostly in Si, Ge and GaN, by 0.13 eV on average (10% of the gap), while HISS's and r²SCAN's failed it. HSE06's differences within a host missed by 0.14 eV, nearly their own mean size, its only three in oxides were about 0.4 eV too shallow, and no gate oxide or silicon nitride was checked."], "members": [{"member": "Cl_C", "note": "It lies on the hexagonal site of C. Its own record has further notes.", "HSE06": 2.52, "DD-r²SCAN": 2.59, "HISS": 2.87, "r²SCAN": 2.04}, {"member": "Cl_C–v_C", "note": "It lies on the hexagonal site of C and the hexagonal site of C.", "HSE06": 2.55, "DD-r²SCAN": 2.65, "HISS": 2.94}, {"member": "Cl_C–v_Si", "note": "It lies on the hexagonal site of C and the quasi-cubic site of Si. Its own record has further notes.", "HISS": 1.84, "r²SCAN": 1.15}, {"member": "Be_Si–Cl_C", "note": "It lies on the hexagonal site of C and the quasi-cubic site of Si. Its own record has further notes.", "HSE06": 2.57, "DD-r²SCAN": 2.64, "HISS": 2.92}, {"member": "B_C–Cl_C", "note": "It lies on the hexagonal site of C and the quasi-cubic site of C. Its own record has further notes.", "DD-r²SCAN": 2.67, "HISS": 2.9}, {"member": "B_Si–Cl_C", "note": "It lies on the hexagonal site of C and the quasi-cubic site of Si.", "HSE06": 2.58, "DD-r²SCAN": 2.76, "HISS": 2.99, "r²SCAN": 2.16}, {"member": "C_Si–Cl_C", "note": "It lies on the hexagonal site of C and the quasi-cubic site of Si. Its own record has further notes.", "HSE06": 2.64, "DD-r²SCAN": 2.72, "HISS": 3.0, "r²SCAN": 2.16}, {"member": "Cl_C–N_C", "note": "It lies on the hexagonal site of C and the hexagonal site of C. Its own record has further notes.", "HSE06": 2.57, "DD-r²SCAN": 2.75, "HISS": 2.97, "r²SCAN": 2.16}, {"member": "Cl_C–O_i", "note": "It lies on the quasi-cubic site of C.", "HSE06": 2.65, "DD-r²SCAN": 2.75}, {"member": "Cl_C–F_i", "note": "It lies on the hexagonal site of C. Its own record has further notes.", "HSE06": 2.52, "DD-r²SCAN": 2.7, "HISS": 2.94}, {"member": "Cl_C–Mg_Si", "note": "It lies on the hexagonal site of C and the quasi-cubic site of Si. Its own record has further notes.", "DD-r²SCAN": 2.55, "HISS": 2.83}, {"member": "Al_Si–Cl_C", "note": "It lies on the hexagonal site of C and the hexagonal site of Si. Its own record has further notes.", "DD-r²SCAN": 2.68, "HISS": 2.91}, {"member": "Cl_C–Si_C", "note": "It lies on the hexagonal site of C and the quasi-cubic site of C. Its own record has further notes.", "HSE06": 2.61, "DD-r²SCAN": 2.67, "HISS": 2.94}, {"member": "Cl_C–P_C", "note": "It lies on the hexagonal site of C and the quasi-cubic site of C. Its own record has further notes.", "HSE06": 2.51, "DD-r²SCAN": 2.69, "HISS": 2.92}, {"member": "Cl_C–P_Si", "note": "It lies on the hexagonal site of C and the hexagonal site of Si. Its own record has further notes.", "HSE06": 2.55, "DD-r²SCAN": 2.74, "HISS": 2.96, "r²SCAN": 2.14}, {"member": "Cl_C–Sc_Si", "note": "It lies on the quasi-cubic site of C and the quasi-cubic site of Si. Its own record has further notes.", "HSE06": 2.66, "DD-r²SCAN": 2.86, "HISS": 3.09, "r²SCAN": 2.25}, {"member": "Cl_C–Ti_Si", "note": "It lies on the quasi-cubic site of C and the quasi-cubic site of Si. Its own record has further notes.", "HSE06": 2.68, "DD-r²SCAN": 2.88, "HISS": 3.1, "r²SCAN": 2.26}, {"member": "Cl_C–V_Si", "note": "It lies on the quasi-cubic site of C and the quasi-cubic site of Si. Its own record has further notes.", "HSE06": 2.67, "DD-r²SCAN": 2.87, "HISS": 3.09, "r²SCAN": 2.26}, {"member": "Cl_C–Ga_Si", "note": "It lies on the hexagonal site of C and the hexagonal site of Si. Its own record has further notes.", "HSE06": 2.51, "DD-r²SCAN": 2.69, "HISS": 2.92}, {"member": "As_Si–Cl_C", "note": "It lies on the hexagonal site of C and the hexagonal site of Si. Its own record has further notes.", "HSE06": 2.54, "DD-r²SCAN": 2.73, "HISS": 2.96}]}, {"quantity": "the mean of the two charges' relaxation energies, in eV", "methods_and_checks": ["DFT, in supercells of 120 to 224 sites, with the screened hybrid HSE06, r²SCAN with 1/ε∞ of exact exchange (DD-r²SCAN), the middle-range hybrid HISS and plain r²SCAN. Each has its own band edges and its own curves, along the line between the two charges' minima. A small v is a vacancy. These missed their lab check: 20 in HSE06, mostly in GaN, were too large by 0.17 eV on average (53% of their mean), as an offset and not a factor, though changes within a host were good to 28%."], "members": [{"member": "Cl_C", "note": "It lies on the hexagonal site of C. Its own record has further notes. r²SCAN's rests on an extended curve.", "HSE06": 0.63, "DD-r²SCAN": 0.72, "HISS": 0.74, "r²SCAN": 0.62}, {"member": "Cl_C–v_C", "note": "It lies on the hexagonal site of C and the hexagonal site of C.", "HSE06": 0.57, "DD-r²SCAN": 0.68, "HISS": 0.7, "r²SCAN": 0.58}, {"member": "Cl_C–v_Si", "note": "It lies on the hexagonal site of C and the quasi-cubic site of Si. Its own record has further notes.", "HSE06": 0.33, "DD-r²SCAN": 0.35, "HISS": 0.43, "r²SCAN": 0.28}, {"member": "Be_Si–Cl_C", "note": "It lies on the hexagonal site of C and the quasi-cubic site of Si. Its own record has further notes.", "HSE06": 0.56, "DD-r²SCAN": 0.67, "HISS": 0.69, "r²SCAN": 0.57}, {"member": "B_C–Cl_C", "note": "It lies on the hexagonal site of C and the quasi-cubic site of C. Its own record has further notes.", "HSE06": 0.38, "DD-r²SCAN": 0.44, "HISS": 0.49, "r²SCAN": 0.35}, {"member": "B_Si–Cl_C", "note": "It lies on the hexagonal site of C and the quasi-cubic site of Si.", "HSE06": 0.42, "DD-r²SCAN": 0.47, "HISS": 0.52, "r²SCAN": 0.38}, {"member": "C_Si–Cl_C", "note": "It lies on the hexagonal site of C and the quasi-cubic site of Si. Its own record has further notes. r²SCAN's rests on an extended curve.", "HSE06": 0.61, "DD-r²SCAN": 0.71, "HISS": 0.74, "r²SCAN": 0.63}, {"member": "Cl_C–N_C", "note": "It lies on the hexagonal site of C and the hexagonal site of C. Its own record has further notes.", "HSE06": 0.47, "DD-r²SCAN": 0.52, "HISS": 0.57, "r²SCAN": 0.44}, {"member": "Cl_C–O_i", "note": "It lies on the quasi-cubic site of C.", "HSE06": 0.51, "DD-r²SCAN": 0.61, "r²SCAN": 0.51}, {"member": "Cl_C–F_i", "note": "It lies on the hexagonal site of C. Its own record has further notes.", "HSE06": 0.34, "DD-r²SCAN": 0.4, "HISS": 0.45, "r²SCAN": 0.3}, {"member": "Cl_C–Mg_Si", "note": "It lies on the hexagonal site of C and the quasi-cubic site of Si. Its own record has further notes.", "HSE06": 0.57, "DD-r²SCAN": 0.67, "HISS": 0.69, "r²SCAN": 0.57}, {"member": "Al_Si–Cl_C", "note": "It lies on the hexagonal site of C and the hexagonal site of Si. Its own record has further notes.", "HSE06": 0.38, "DD-r²SCAN": 0.44, "HISS": 0.49, "r²SCAN": 0.34}, {"member": "Cl_C–Si_C", "note": "It lies on the hexagonal site of C and the quasi-cubic site of C. Its own record has further notes.", "HSE06": 0.51, "DD-r²SCAN": 0.61, "HISS": 0.65, "r²SCAN": 0.46}, {"member": "Cl_C–P_C", "note": "It lies on the hexagonal site of C and the quasi-cubic site of C. Its own record has further notes.", "HSE06": 0.4, "DD-r²SCAN": 0.45, "HISS": 0.5, "r²SCAN": 0.37}, {"member": "Cl_C–P_Si", "note": "It lies on the hexagonal site of C and the hexagonal site of Si. Its own record has further notes.", "HSE06": 0.41, "DD-r²SCAN": 0.46, "HISS": 0.51, "r²SCAN": 0.37}, {"member": "Cl_C–Sc_Si", "note": "It lies on the quasi-cubic site of C and the quasi-cubic site of Si. Its own record has further notes.", "HSE06": 0.37, "DD-r²SCAN": 0.43, "HISS": 0.48, "r²SCAN": 0.32}, {"member": "Cl_C–Ti_Si", "note": "It lies on the quasi-cubic site of C and the quasi-cubic site of Si. Its own record has further notes.", "HSE06": 0.37, "DD-r²SCAN": 0.43, "HISS": 0.48, "r²SCAN": 0.3}, {"member": "Cl_C–V_Si", "note": "It lies on the quasi-cubic site of C and the quasi-cubic site of Si. Its own record has further notes.", "HSE06": 0.37, "DD-r²SCAN": 0.43, "HISS": 0.48, "r²SCAN": 0.31}, {"member": "Cl_C–Ga_Si", "note": "It lies on the hexagonal site of C and the hexagonal site of Si. Its own record has further notes.", "HSE06": 0.38, "DD-r²SCAN": 0.44, "HISS": 0.49, "r²SCAN": 0.35}, {"member": "As_Si–Cl_C", "note": "It lies on the hexagonal site of C and the hexagonal site of Si. Its own record has further notes.", "HSE06": 0.4, "DD-r²SCAN": 0.46, "HISS": 0.51, "r²SCAN": 0.37}], "agreement": {"margin": 0.03, "all methods": {"on_each_member's_sign": {"agree": 20, "disagree": 0}, "on_each_pair's_order": {"agree": 135, "disagree": 0, "too_close_to_tell": 55}}, "DD-r²SCAN against HSE06": {"on_each_member's_sign": {"agree": 20, "disagree": 0}, "on_each_pair's_order": {"agree": 138, "disagree": 0, "too_close_to_tell": 52}, "mean_difference": 0.0705, "mean_absolute_difference_as_percent_of_the_mean_size": 15.7, "mean_absolute_difference_in_changes_between_members_as_percent_of_their_mean_size": 25.5}, "r²SCAN against HSE06": {"on_each_member's_sign": {"agree": 20, "disagree": 0}, "on_each_pair's_order": {"agree": 140, "disagree": 0, "too_close_to_tell": 50}, "mean_difference": -0.028, "mean_absolute_difference_as_percent_of_the_mean_size": 7.1, "mean_absolute_difference_in_changes_between_members_as_percent_of_their_mean_size": 26.3}, "HISS against HSE06": {"on_each_member's_sign": {"agree": 19, "disagree": 0}, "on_each_pair's_order": {"agree": 121, "disagree": 0, "too_close_to_tell": 50}, "mean_difference": 0.113, "mean_absolute_difference_as_percent_of_the_mean_size": 25.3, "mean_absolute_difference_in_changes_between_members_as_percent_of_their_mean_size": 11.7}}}, {"quantity": "the classical barrier to capturing an electron, in eV, where the level is in the gap and the curves give one under 2.5", "methods_and_checks": ["DFT, in supercells of 120 to 224 sites, with the screened hybrid HSE06, r²SCAN with 1/ε∞ of exact exchange (DD-r²SCAN), the middle-range hybrid HISS and plain r²SCAN. Each has its own band edges and its own curves, along the line between the two charges' minima. A small v is a vacancy. These missed their lab check: half of 16 in HSE06 were 0.12 to 2.3 eV where the measured activation energy is under 0.09, so a high one doesn't show that the real capture is slow."], "members": [{"member": "Cl_C", "note": "It lies on the hexagonal site of C. Its own record has further notes. HSE06's, DD-r²SCAN's, HISS's and r²SCAN's rest on an extended curve.", "HSE06": 0.0, "DD-r²SCAN": 0.04, "HISS": 0.01, "r²SCAN": 0.0}, {"member": "Cl_C–v_C", "note": "It lies on the hexagonal site of C and the hexagonal site of C. HSE06's, DD-r²SCAN's, HISS's and r²SCAN's rest on an extended curve.", "HSE06": 0.03, "DD-r²SCAN": 0.03, "HISS": 0.01, "r²SCAN": 0.0}, {"member": "Cl_C–v_Si", "note": "It lies on the hexagonal site of C and the quasi-cubic site of Si. Its own record has further notes. HSE06's is 1.1 to 2.0, by where the extension begins. DD-r²SCAN's, HISS's and r²SCAN's rest on an extended curve. In HSE06 the range of the electron's barrier includes an extension from a point at which two orbitals seem to mix, which tends to be too high."}, {"member": "Be_Si–Cl_C", "note": "It lies on the hexagonal site of C and the quasi-cubic site of Si. Its own record has further notes. HSE06's and r²SCAN's rest on an extended curve. In HISS the carrier moves to other atoms on the way to the conduction band, and the curves follow it.", "HSE06": 0.03, "HISS": 0.08, "r²SCAN": 0.0}, {"member": "B_C–Cl_C", "note": "It lies on the hexagonal site of C and the quasi-cubic site of C. Its own record has further notes. HSE06's is not found, as the level stops moving."}, {"member": "B_Si–Cl_C", "note": "It lies on the hexagonal site of C and the quasi-cubic site of Si.", "HSE06": 0.07, "HISS": 0.07, "r²SCAN": 0.03}, {"member": "C_Si–Cl_C", "note": "It lies on the hexagonal site of C and the quasi-cubic site of Si. Its own record has further notes. HSE06's, DD-r²SCAN's and r²SCAN's rest on an extended curve.", "HSE06": 0.0, "DD-r²SCAN": 0.01, "HISS": 0.0, "r²SCAN": 0.01}, {"member": "Cl_C–N_C", "note": "It lies on the hexagonal site of C and the hexagonal site of C. Its own record has further notes.", "HSE06": 0.03, "HISS": 0.04, "r²SCAN": 0.01}, {"member": "Cl_C–O_i", "note": "It lies on the quasi-cubic site of C. HSE06's, DD-r²SCAN's and r²SCAN's rest on an extended curve.", "HSE06": 0.01, "DD-r²SCAN": 0.07, "r²SCAN": 0.0}, {"member": "Cl_C–F_i", "note": "It lies on the hexagonal site of C. Its own record has further notes. HSE06's is not found, as the level stops moving."}, {"member": "Cl_C–Mg_Si", "note": "It lies on the hexagonal site of C and the quasi-cubic site of Si. Its own record has further notes. HISS's and r²SCAN's rest on an extended curve. In HSE06 the carrier moves to other atoms on the way to the conduction band, and the curves follow it.", "HSE06": 0.09, "HISS": 0.02, "r²SCAN": 0.01}, {"member": "Al_Si–Cl_C", "note": "It lies on the hexagonal site of C and the hexagonal site of Si. Its own record has further notes. HSE06's is not found, as the level stops moving."}, {"member": "Cl_C–Si_C", "note": "It lies on the hexagonal site of C and the quasi-cubic site of C. Its own record has further notes. HSE06's, DD-r²SCAN's, HISS's and r²SCAN's rest on an extended curve.", "HSE06": 0.0, "DD-r²SCAN": 0.02, "HISS": 0.0, "r²SCAN": 0.0}, {"member": "Cl_C–P_C", "note": "It lies on the hexagonal site of C and the quasi-cubic site of C. Its own record has further notes.", "r²SCAN": 0.07}, {"member": "Cl_C–P_Si", "note": "It lies on the hexagonal site of C and the hexagonal site of Si. Its own record has further notes.", "r²SCAN": 0.05}, {"member": "Cl_C–Sc_Si", "note": "It lies on the quasi-cubic site of C and the quasi-cubic site of Si. Its own record has further notes.", "HSE06": 0.07, "HISS": 0.07, "r²SCAN": 0.02}, {"member": "Cl_C–Ti_Si", "note": "It lies on the quasi-cubic site of C and the quasi-cubic site of Si. Its own record has further notes. DD-r²SCAN's rests on an extended curve.", "HSE06": 0.07, "HISS": 0.08, "r²SCAN": 0.06}, {"member": "Cl_C–V_Si", "note": "It lies on the quasi-cubic site of C and the quasi-cubic site of Si. Its own record has further notes. DD-r²SCAN's rests on an extended curve.", "HSE06": 0.07, "HISS": 0.09, "r²SCAN": 0.03}, {"member": "Cl_C–Ga_Si", "note": "It lies on the hexagonal site of C and the hexagonal site of Si. Its own record has further notes. HSE06's is not found, as the level stops moving.", "r²SCAN": 0.09}, {"member": "As_Si–Cl_C", "note": "It lies on the hexagonal site of C and the hexagonal site of Si. Its own record has further notes.", "r²SCAN": 0.06}]}, {"quantity": "the classical barrier to capturing a hole, in eV, where the level is in the gap and the curves give one under 2.5", "methods_and_checks": ["DFT, in supercells of 120 to 224 sites, with the screened hybrid HSE06, r²SCAN with 1/ε∞ of exact exchange (DD-r²SCAN), the middle-range hybrid HISS and plain r²SCAN. Each has its own band edges and its own curves, along the line between the two charges' minima. A small v is a vacancy. These missed their lab check: half of 16 in HSE06 were 0.12 to 2.3 eV where the measured activation energy is under 0.09, so a high one doesn't show that the real capture is slow."], "members": [{"member": "Cl_C", "note": "It lies on the hexagonal site of C. Its own record has further notes. HSE06's is over 0.6."}, {"member": "Cl_C–v_C", "note": "It lies on the hexagonal site of C and the hexagonal site of C. HSE06's and HISS's rest on an extended curve."}, {"member": "Cl_C–v_Si", "note": "It lies on the hexagonal site of C and the quasi-cubic site of Si. Its own record has further notes. DD-r²SCAN's and HISS's rest on an extended curve."}, {"member": "Be_Si–Cl_C", "note": "It lies on the hexagonal site of C and the quasi-cubic site of Si. Its own record has further notes. HSE06's, DD-r²SCAN's and HISS's rest on an extended curve."}, {"member": "B_C–Cl_C", "note": "It lies on the hexagonal site of C and the quasi-cubic site of C. Its own record has further notes. HSE06's, DD-r²SCAN's, HISS's and r²SCAN's rest on an extended curve."}, {"member": "B_Si–Cl_C", "note": "It lies on the hexagonal site of C and the quasi-cubic site of Si. HSE06's, DD-r²SCAN's, HISS's and r²SCAN's rest on an extended curve."}, {"member": "C_Si–Cl_C", "note": "It lies on the hexagonal site of C and the quasi-cubic site of Si. Its own record has further notes. HSE06's is 1.6 to over 2.5, by where the extension begins. In HSE06 the range of the hole's barrier includes an extension from a point at which two orbitals seem to mix, which tends to be too high."}, {"member": "Cl_C–N_C", "note": "It lies on the hexagonal site of C and the hexagonal site of C. Its own record has further notes. HSE06's, DD-r²SCAN's, HISS's and r²SCAN's rest on an extended curve."}, {"member": "Cl_C–O_i", "note": "It lies on the quasi-cubic site of C. HSE06's is over 2.5."}, {"member": "Cl_C–F_i", "note": "It lies on the hexagonal site of C. Its own record has further notes. HSE06's, DD-r²SCAN's, HISS's and r²SCAN's rest on an extended curve."}, {"member": "Cl_C–Mg_Si", "note": "It lies on the hexagonal site of C and the quasi-cubic site of Si. Its own record has further notes. DD-r²SCAN's and HISS's rest on an extended curve."}, {"member": "Al_Si–Cl_C", "note": "It lies on the hexagonal site of C and the hexagonal site of Si. Its own record has further notes. HSE06's, DD-r²SCAN's, HISS's and r²SCAN's rest on an extended curve."}, {"member": "Cl_C–Si_C", "note": "It lies on the hexagonal site of C and the quasi-cubic site of C. Its own record has further notes. HSE06's is over 2.5."}, {"member": "Cl_C–P_C", "note": "It lies on the hexagonal site of C and the quasi-cubic site of C. Its own record has further notes. HSE06's, DD-r²SCAN's and r²SCAN's rest on an extended curve."}, {"member": "Cl_C–P_Si", "note": "It lies on the hexagonal site of C and the hexagonal site of Si. Its own record has further notes. HSE06's, DD-r²SCAN's, HISS's and r²SCAN's rest on an extended curve."}, {"member": "Cl_C–Sc_Si", "note": "It lies on the quasi-cubic site of C and the quasi-cubic site of Si. Its own record has further notes. HSE06's, DD-r²SCAN's and r²SCAN's rest on an extended curve."}, {"member": "Cl_C–Ti_Si", "note": "It lies on the quasi-cubic site of C and the quasi-cubic site of Si. Its own record has further notes. HSE06's, DD-r²SCAN's and r²SCAN's rest on an extended curve."}, {"member": "Cl_C–V_Si", "note": "It lies on the quasi-cubic site of C and the quasi-cubic site of Si. Its own record has further notes. HSE06's, DD-r²SCAN's and r²SCAN's rest on an extended curve."}, {"member": "Cl_C–Ga_Si", "note": "It lies on the hexagonal site of C and the hexagonal site of Si. Its own record has further notes. DD-r²SCAN's rests on an extended curve."}, {"member": "As_Si–Cl_C", "note": "It lies on the hexagonal site of C and the hexagonal site of Si. Its own record has further notes. HSE06's, DD-r²SCAN's, HISS's and r²SCAN's rest on an extended curve."}]}]}